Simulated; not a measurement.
{"formula": "CaTa2O6", "space_group": "P-31m", "property": "electronic permittivity and Born charges", "method": {"name": "HSE06 perturbation theory, with the ions held, on the structure from r²SCAN", "program": "dft", "known_error": "In our tests of HSE06 on 19 crystals without moments, the electronic permittivity was typically 2% from the measured one, and at worst 35% too low."}, "notes": ["The indices and the reflectance, at normal incidence, hold well below the gap and above the vibrations, and the polarisability is by Clausius and Mossotti's relation. A single permittivity is a mean over directions, and the single index and the reflectance follow from the mean electronic permittivity. The principal indices are listed lowest first, and the birefringence is their spread.", "Tensors have x along a and y in the plane of a and b, and a Born tensor is that of the atom at its site's listed position, with a row for each direction of the field.", "The values leave out spin–orbit coupling.", "The remaining notes are on the crystal's structure and ground state.", "In a wide-gap oxide of Ti, V, Nb, Ta, Mo or W, the gap in r²SCAN is typically 0 to 15% below the measured edge of absorption, by our tests."], "caution": "Some of these results are doubtful; see the notes after them.", "structure": {"cell": {"a": 5.277, "c": 4.96}, "sites": [["Ca", "1a", 0, 0, 0], ["Ta", "2d", "1/3", "2/3", 0.5], ["O", "6k", 0.37, 0, 0.283]], "relaxed_in": "r²SCAN", "starting_structure": "a calculated one from the Alexandria database"}, "values": {"electronic_permittivity": 3.74, "refractive_index": 1.94, "principal_refractive_indices": [1.731, 2.029, 2.029], "birefringence": 0.298, "reflectance_below_the_gap": 0.102, "electronic_polarisability_Å3_per_formula_unit": 13.6, "electronic_permittivity_tensor": [[4.12, 0, 0], [0, 4.12, 0], [0, 0, 3.0]], "born_charges_e": [{"site": "Ca", "mean": 2.74, "tensor": [[2.57, 0, 0], [0, 2.57, 0], [0, 0, 3.07]]}, {"site": "Ta", "mean": 5.93, "tensor": [[7.13, 0, 0], [0, 7.13, 0], [0, 0, 3.52]]}, {"site": "O", "mean": -2.43, "tensor": [[-1.72, 0, -0.69], [0, -3.89, 0], [-0.62, 0, -1.68]]}]}, "ground_state": {"method": "r²SCAN", "program": "dft", "energy_above_hull_meV_per_atom": 46, "magnetic_order": "none"}, "notes_on_the_results": {"notes": ["The structure's stability wasn't tested in HSE06. In r²SCAN a vibration at Γ is imaginary, at 30i cm⁻¹.", "The remaining notes are on the crystal's structure and ground state.", "The crystal lies 46 meV per atom above another structure of this formula, a measured one (COD 9012587) in space group Pnma."]}, "run_times": {"this_property": ["HSE06 single point (9 atoms, 3×3×3 k-mesh): 5 s on 16 vCPUs (AMD EPYC).", "HSE06 DFPT permittivity and Born charges with their ground state (9 atoms, 3×3×3 k-mesh, further k-points of its own for the field's response): 17 s on 16 vCPUs (AMD EPYC).", "Together these used 5.9 vCPU-minutes."]}}